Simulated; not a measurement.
{"formula": "CsCuNpSe3", "space_group": "Cmcm", "property": "magnetic ground state among collinear orders", "method": {"name": "r²SCAN+rVV10", "program": "dft", "known_error": "On compounds of Ce, Yb and the actinides in our tests, it told rightly whether a magnet has a net moment or is an antiferromagnet in 29 of 41, and gave moments to 30 of 43 that have no magnetic order."}, "notes": ["The moments are spins alone, and a site's is that within a sphere whose radius is about 0.4 of its atom's shortest bond.", "A label such as Se2 counts that element's sites, in the structure's order.", "The values with spin–orbit coupling rest on a further run, with no atom moved and the spins started along c. All the others leave it out. A small change in an actinide's spin doesn't show that the coupling matters little.", "A partly filled 5f shell has several states in r²SCAN, and a calculation can end in one that is up to 0.1 eV per atom above the lowest, with another gap and another ranking of the magnetic orders.", "The moments on neptunium are the spins alone, without the orbital moment, which opposes the spin and is usually as large or larger. The real moments on neptunium, and their order, may be quite different, or they may vanish.", "The fillings of the 5f orbitals in these states weren't compared, so some of the difference between them may not be a coupling of the spins.", "r²SCAN puts the filled 5f levels of neptunium too high and the empty ones too low, so the real gap may be much wider than r²SCAN's."], "caution": "Some of these results are doubtful; see the notes after them.", "structure": {"cell": {"a": 4.121, "b": 15.676, "c": 10.689}, "sites": [["Cs", "4c", 0, 0.2586, 0.25], ["Cu", "4c", 0, 0.5349, 0.25], ["Np", "4a", 0, 0, 0], ["Se", "4c", 0, 0.9453, 0.25], ["Se", "8f", 0, 0.3821, 0.5589]], "relaxed_in": "r²SCAN+rVV10", "starting_structure": "a calculated one from the Open Quantum Materials Database"}, "values": {"magnetic_order": "antiferromagnetic", "kind_of_order_is_decided_in_this_method": true, "net_moment_μB_per_formula_unit": 0.0, "site_moments_μB": {"Np": [3.08, -3.08], "Se2": [0.05, -0.05]}, "with_spin_orbit": {"sizes_of_spin_moments_μB": {"Np": 2.91}}, "without_it_on_the_same_k_points": {"sizes_of_spin_moments_μB": {"Np": 3.08}}, "list_of_orders": [{"order": "spins opposed in none of the Np–Np pairs at 4.11 Å, all at 5.36 Å and all at 8.10 Å", "energy_meV_per_magnetic_atom": -140}, {"order": "the ground state's order (spins opposed in none of the Np–Np pairs at 4.11 Å, all at 5.36 Å and none at 8.10 Å)", "energy_meV_per_magnetic_atom": -140}, {"order": "spins opposed in all of the Np–Np pairs at 4.11 Å, none at 5.36 Å and half at 8.10 Å", "energy_meV_per_magnetic_atom": -136}, {"order": "spins opposed in all of the Np–Np pairs at 4.11 Å, half at 5.36 Å and half at 8.10 Å", "energy_meV_per_magnetic_atom": -135}, {"order": "parallel spins", "energy_meV_per_magnetic_atom": 0}]}, "ground_state": {"method": "r²SCAN+rVV10", "program": "dft", "energy_above_hull_meV_per_atom": 0}, "notes_on_the_results": {"notes": ["By their coarse meshes of k-points, the list's energies can be several meV off.", "Spins are parallel out to 4.12 Å, and opposed in all of the Np–Np pairs at 5.34 Å and in all at 6.75 Å. The spins form alternating (001) layers, 5.3 Å apart. The pairs that Se bridges at over 140° are Np–Se–Np at 5.34 Å (144°), all opposed.", "This is the lowest state found from nine collinear starts. The list's distances and energies, per Np, are from rougher runs with fewer k-points, on the structure relaxed from parallel spins. With the two compared states relaxed and with the full k-points, this state lies 138 meV per Np below parallel spins. The order that is lowest in the list has no final run to set against this one, so the pattern of the opposed spins is in doubt. The list leaves out further states, from −134 up. In the list, the state at 0 is a metal."]}}